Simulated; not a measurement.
{"formula": "LiNbO3", "space_group": "R3c", "property": "point defect", "of": {"defect": "Mg on Li's site"}, "method": {"name": "HSE06 supercell at one k-point, with the atoms relaxed from where r²SCAN left them after a search in PBEsol, and corrected for its size, with r²SCAN's changes of energy in a larger supercell of 190 atoms", "program": "VASP 6.6.1, with our DFT code for the band gap and the permittivities, and pydefect 0.10.1 for the correction", "known_error": "Twenty donors' levels were 0.13 eV from measured ones on average, but the eight deeper than 0.1 eV were 0.3 off and the worst 1.2; those tests had no larger supercell and no relaxation in the hybrid."}, "notes": ["Charges from +1 to −1 were calculated, in a supercell of 80 atoms whose images lie 10.3 Å apart. There, at one mean-value k-point, away from Γ, VASP relaxed ten defect structures with PBEsol, and then, with r²SCAN, the best at each charge that the defect held. A relaxation stops, often at its first step in the second functional, once it is predicted to gain under 4 meV more in the first or 8 meV in the second, and that gain is counted. One that runs out of steps may have up to 50 meV left. The size correction (after Kumagai and Oba) uses a static permittivity of 24 to 39 by axis.", "Only the nearest neighbours are listed, so longer bonds may be left out.", "In such a compound of Nb, HSE06's gap may be too wide as well as too narrow, and the levels' depths err with it.", "The remaining notes are on the crystal's structure and ground state.", "In a wide-gap oxide of Ti, V, Nb, Ta, Mo or W, the gap in r²SCAN is typically 0 to 15% below the measured edge of absorption, by our tests."], "caution": "Some of these results are doubtful; see the notes after them.", "structure": {"cell": {"a": 5.137, "c": 13.885}, "sites": [["Li", "6a", 0, 0, 0], ["Nb", "6a", 0, 0, 0.2178], ["O", "18b", 0.0448, 0.3436, 0.2808]], "relaxed_in": "r²SCAN", "starting_structure": "a measured one from the Crystallography Open Database"}, "values": {"host_band_gap_eV": 5.12, "stable_charges": null, "transition_levels": [{"charges": "+1/0", "above_valence_band_eV": null, "below_conduction_band_eV": null}]}, "ground_state": {"method": "r²SCAN", "program": "our DFT code", "energy_above_hull_meV_per_atom": 0, "magnetic_order": "none"}, "notes_on_the_results": {"notes": ["VASP then relaxed the perfect cell and two of the defect's structures in HSE06, on the same lattice. The perfect cell's atoms moved by up to 0.03 Å, which gained 0.18 eV, and the defect's structures were given the same moves beforehand. The valence-band top is the perfect cell's highest level, moved by r²SCAN's step from its k-point to the true top. The gap of 5.12 eV is HSE06's by our DFT code on r²SCAN's structure, plus the 0.09 eV by which relaxing widened it at the cell's k-point.", "The study in r²SCAN has these doubts. An electron traps itself beside it by 0.39 eV, and in the perfect crystal by 0.37 eV, so the defect hardly binds it, and the energy and levels at a charge of 0 aren't counted. The hybrid started only from its structures, so a level beside a charge of 0 isn't settled here either.", "With r²SCAN, VASP also relaxed the states that are stable or nearly so in a larger supercell, of 190 atoms whose images lie 13.7 Å apart, and corrected them likewise. That changed their energies by −0.01 eV at +1 and +0.04 eV at 0. HSE06 wasn't run in that cell, and its energies at those charges are given the same changes.", "As the Fermi level rises through the gap, the defect's charge seems to go from +1 to 0. (+1/0) isn't settled, and came out 4.64 eV above the valence-band top and 0.48 eV below the conduction-band bottom. No negative state was found to be stable in the gap (but no starting structure put a second electron into the first one's distortion).", "Counting from the valence-band top, the study from r²SCAN's energies, in HSE06's gap of 5.03 eV on r²SCAN's structure, has (+1/0) at 4.64 eV. That study's energy at a charge of 0 isn't plain r²SCAN's, whose self-interaction tends to spread a carrier. The trapped electron's energy is taken from its orbital, as calculated in the same structure without that carrier. Not all of that study's levels are settled.", "At a charge of +1, it has 6 O at 2.03 to 2.14 Å, where Li had 6 O at 2.07 to 2.25 Å. At a charge of 0, with one unpaired electron and 50% of the atoms' spin on one Nb, it has 6 O at 2.02 to 2.15 Å, where Li had 6 O at 2.07 to 2.25 Å.", "The defect's own relaxation in HSE06 gained 0.01 eV at +1 and 0.03 eV at 0. With self-interaction taken out, the study in r²SCAN traps an electron 0.39 eV from the conduction-band bottom, at a charge of 0. Methods can differ by half an eV or more on such a carrier, even on one structure.", "The following capture's numbers are only for information, and aren't settled, since its level isn't. At a charge of 0 the defect can capture a hole from the valence-band top, which frees 4.64 eV. The atoms then move, by 1.8 amu^½ Å in mass-weighted distance, and give 0.68 eV to phonons, so the emission peaks at 3.96 eV. Of that relaxation, 0.27 eV is the correction for the cell's size, mostly for the ions' polarisation beyond it. The motion and its forces are only those within the cell. By the forces that set off that motion, the phonons' mean energy is 79 meV, and so the Huang–Rhys factor is 8.7. That makes the band 0.55 eV wide at half its height in the cold, and 0.57 eV at 300 K. The two states' parabolas cross 5.7 eV up, which is the classical barrier to capture without light. Any error in HSE06's gap passes into these energies."]}, "run_times": {"this_property": ["Our DFT code, r²SCAN single point (10 atoms, 108 k-points): 6 s on 4 vCPUs (AMD EPYC).", "Our DFT code, HSE06 single point with band energies (10 atoms, 4×4×4 k-mesh, bands at 5 k-points): 23 s on 16 vCPUs (AMD EPYC).", "Our DFT code, r²SCAN single point with band energies (10 atoms, 6×6×6 k-mesh, bands at 4 k-points): 8 s on 4 vCPUs (AMD EPYC).", "Our DFT code, r²SCAN DFPT Γ-point phonons, permittivity and Born charges with their ground state (10 atoms, 108 k-points, 108-point k-mesh for the density and further k-points of its own for the field's response): 26 s on 4 vCPUs (AMD EPYC 9R45).", "pydefect, finite-size charge corrections, 19 runs: 2 to 4 s each on 4 vCPUs, summing to 49 s.", "Its runs, timed or not, include those on the perfect crystal, and the semilocal search for the defect's structures."]}}